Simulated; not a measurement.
{"formula": "CsHgNbCl6", "space_group": "P312", "property": "refractive index and optical absorption", "method": {"name": "r²SCAN+rVV10 by independent particles, moved to HSE06's gap, without excitons, local fields, phonons or spin–orbit coupling", "program": "dft", "known_error": "In our tests on 54 crystals with direct gaps over 1.2 eV, it missed the refractive index measured below the gap by 3% on average, while Abbe numbers were about a quarter too high, and absorption near the edge was often only half the measured."}, "notes": ["If p, d or f levels of Hg form a band edge, spin–orbit coupling mixes them, which can brighten a weak or forbidden transition, though not one that parity forbids.", "The onsets share the error of HSE06's gap. We have no test on such crystals, and in our tests on other compounds of early transition metals HSE06 was usually wider than the measured gap, mostly an edge of absorption, by 0.4 to 1.0 eV.", "The remaining notes are on the crystal's structure and ground state.", "The gap of a halide in r²SCAN+rVV10 is typically 25 to 35% too narrow, by our tests."], "caution": "Some of these results are doubtful; see the notes after them.", "structure": {"cell": {"a": 7.849, "c": 5.963}, "sites": [["Cs", "1a", 0, 0, 0], ["Hg", "1d", "1/3", "2/3", 0.5], ["Nb", "1f", "2/3", "1/3", 0.5], ["Cl", "6l", 0.4198, 0.0849, 0.7276]], "relaxed_in": "r²SCAN+rVV10", "starting_structure": "a calculated one from the Alexandria database"}, "values": {"refractive_index_at_long_wavelengths": 2.22, "electronic_permittivity": 5.0, "refractive_index_at_589_nm": 0.76, "refractive_index_at_589_nm_by_polarisation": {"across c": 0.14, "along c": 1.98}, "birefringence_at_long_wavelengths": 0.495, "birefringence_at_589_nm": 1.841, "abbe_number": null, "onset_of_direct_absorption_at_1_per_μm_eV": 1.64, "onset_above_band_gap_eV": 0.04, "onset_of_direct_absorption_at_10_per_μm_eV": 1.65, "direct_absorption_at_589_nm_per_μm": 26, "efficiency_of_an_ideal_solar_cell_0.5_μm_thick_by_direct_absorption_percent": 17.8}, "ground_state": {"method": "r²SCAN+rVV10", "program": "dft", "energy_above_hull_meV_per_atom": 124, "magnetic_order": "none"}, "notes_on_the_results": {"notes": ["Every transition is moved up by 0.33 eV, which makes the least direct gap 1.64 eV, as in HSE06. The band gap in HSE06 is 1.60 eV, and without phonons nothing is absorbed between the two.", "The transition across r²SCAN+rVV10's least direct gap, at L, is weak: its Kane energy 2|p|²/m is 0.31 eV, as a mean over polarisations (0.45 across c and 0.02 along c). No transition at that point up to 3.0 eV higher has a mean Kane energy of 1 eV. But absorption is strong just above that gap, so the transition across the least direct gap doesn't describe the edge.", "The polarisations' onsets lie close together: their spread, from where one reaches 1 per μm to where all do, is 0.02 eV.", "Up to 9 eV, the mean ε₂, smoothed by 0.1 eV, has 5 peaks, of which the lowest in energy and the most prominent are 15 at 1.8 eV, 4.6 at 4.1 eV, 3.5 at 6.7 eV and 6.3 at 7.8 eV.", "Light of 589 nm lies above the direct gap, so the index there is the real part of a complex one, which we haven't tested and which can change fast with the wavelength. The mean index rises by 0.2404 from 656 to 486 nm, for an Abbe number of -1.1, which doesn't count, since the crystal absorbs at or near those wavelengths.", "The mean indices, the absorption, its onsets and the efficiency are from n and k averaged over the three principal polarisations, whose permittivities are the eigenvalues of the complex tensor. The electronic permittivity is the mean of those eigenvalues in the static limit, and so needn't be the mean index squared. At 589 nm the three polarisations have indices of 0.14, 0.14 and 1.98, and coefficients 4πk/λ of 39, 39 and 0.50 per μm. Where the polarisations differ much, a real film or powder can be far from their mean, depending on its grains' size and orientation. For the first and second polarisations, ε₁ is negative, and a flat face would reflect 88% of the light, so the coefficient says how fast light dies away inside the crystal, and not how much of a beam is absorbed. Strong transitions at lower photon energies push at least one polarisation's ε₁ near or below zero there. Local fields and those transitions' lifetimes would move and weaken that resonance, so the values at this wavelength are only rough.", "Sunlight (AM1.5G) offers 25.5 mA/cm² above the band gap of 1.60 eV, of which a film 500 nm thick on a mirror, with no reflection at its front, absorbs 15.0. With only the radiative loss of a perfect absorber with that gap, a film's efficiency would be 17.8%.", "At photon energies where a polarisation has a negative ε₁ and an ε₂ under 0.05, it reflects light and hardly absorbs it, so its k counts as zero in the absorption, the onsets and the efficiency. That holds for a uniform film, and for these smeared lines, which have no far tails. Lines with tails could absorb much of that light, and so could a film of very fine grains, unless all three ε₁ are negative. Counting that k would raise the efficiency from 17.8 to 19.8%. Part of the solar current comes from photon energies at which a polarisation has a negative ε₁, and a flat face would reflect over 90% of its light. Leaving those k out would lower the efficiency from 17.8 to 14.9%."]}, "run_times": {"this_property": ["HSE06 single point with band energies (9 atoms, 80 k-points, bands at 5 k-points): 73 s on 16 vCPUs (Intel Xeon).", "r²SCAN+rVV10 single point with independent-particle optics (9 atoms, 80 k-points, 102 bands, k·p interpolation between the k-points): 42 s on 4 vCPUs (Intel Xeon).", "r²SCAN+rVV10 single point with independent-particle optics (9 atoms, 80 k-points, 1 k-point for the optics, 21 empty bands): 35 s on 4 vCPUs (Intel Xeon).", "Together these used 25 vCPU-minutes."]}}